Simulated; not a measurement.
{"title": "Infrared bands of the groups that end Ge(100)-(2×1), with one SH and one H on each dimer, and every SH on the same side of the row", "sort": "a face's ending", "surface": "Ge(100)-(2×1), with one SH and one H on each dimer, and every SH on the same side of the row", "series": [{"series": "faces that are ended with SH", "what_changes": "the surface", "here": "Ge(100)-(2×1), with one SH and one H on each dimer, and every SH on the same side of the row"}], "method": {"structures": "The slab was cut from the bulk crystal, with 7 atomic layers and an H-capped back. The lowest 2 layers and their H are held. The best arrangements from annealing with the learned potential PET-MAD-S were at most 0.01 eV lower in DFT. r²SCAN+rVV10 in our DFT code relaxed the slab. The periodic cell is 11.31 by 11.31 Å at 90°, with about 10 Å of vacuum along z. For this record each method relaxed all but the 32 held atoms again, in that same cell, by our quasi-Newton optimiser on VASP's forces, to 0.015 eV/Å unless a doubt says otherwise.", "dft": "Plane-wave PAW DFT in VASP 6.6.1, with a cutoff of 520 eV, a 2×2 mesh of k-points shifted from Γ by 0.5 and 0.5 of a step, Gaussian smearing of 0.01 eV, a dipole correction, and no spin unless a note says so. The slab's Ge has no semicore shells, but for some or all of the atoms that move. A value is r²SCAN+rVV10's unless it names another method.", "vibrations": "Each method's force constants are from central differences of its forces, at ±0.03 Å, or ±0.015 Å for an H on C, N, O, F or another H. Only the atoms whose positions are listed move: the top's ending groups, and usually the atoms that hold them. The others are held in place, and atoms that a translation of the slab relates share their constants.", "bands": "A band gathers nearby modes with one assignment, and gives their summed intensity and their mean wavenumber, weighted by the intensities of r²SCAN+rVV10's modes. Another method's modes, and those with every moving H replaced by D, are matched by overlap, and left out where that is poor. Modes under 300 cm⁻¹ aren't given, nor the slab's own, nor most that are dark because like groups move out of phase. A band's coupling is the kinetic energy that the held neighbours would have as free masses, as a share of its own. It's stated from 4%, where the band is less sure, and the band is left out from 8%, or from 30% for a ligand's own motion. Some that are given still lie among the slab's own phonons, and would mix with them.", "assignments": "Our code makes the assignments, by each bond's share of the potential energy and the bends' kinetic energies. Shares are rough for bends, and for bonds in a ring or a bridge, so a name with a share under half is unsure too. “On” lists a group's bonded neighbours, and a dash says nothing of a bond's order. A group is called hydrogen-bonded if its H points towards a C, N, O or F within 2.2 Å, and weakly so within 2.6 Å. Those limits are 2.3 and 2.9 Å for a heavier chalcogen or halogen, and 1.8 and 2.05 Å for a hydride. A force constant is the Cartesian one between the bond's two atoms, along the bond, and not a valence one.", "intensities": "An intensity is the usual double-harmonic one, per mole of cells, for only the named directions of the field. The normal one is from the slope of the whole cell's dipole, so it includes the slab's screening, and is that for a field in the vacuum. That slope is found from the forces in fields of ±0.1 V/Å. The in-plane one sums both directions, from PBEsol's Born charges by perturbation theory, with no dipole correction. These are rough on so few k-points, and what their sum misses zero by is taken off the slab's own heavy atoms. ", "anharmonicity": "“With anharmonicity” is an estimate for stretches of H, which takes each bond as a Morse oscillator whose exponent is from DFT's forces at ±0.06 Å, with one exponent for all of a carbon's H. It's rough for hydrogen-bonded groups."}, "known_errors": ["Against 31 measured bands of groups on semiconductors, r²SCAN+rVV10's wavenumbers (with anharmonicity for stretches of H, and otherwise harmonic) are a median 0.6% off, or 12 cm⁻¹, with 12 too high. 30 are within 6%, and the worst is 7% off. Of 23 differences of 20 cm⁻¹ or more between like bands, 23 have the right sign, and their median error is 30%. That passed our marks, which were a median of 2.5%, nine in ten within 6%, four signs in five, and differences to 50%.", "Intensities weren't checked on surfaces. In 21 measured bands of 8 small gases, r²SCAN+rVV10's are a median 18% off, and lie between 0.7 and 1.6 times the measured ones, which are themselves unsure by 10 to 20%.", "On 10 structures, letting one more shell of atoms move moved the bands above 1200 cm⁻¹ by a median of under 0.1% (at most 0.9%), and moved or split the lower ones by a median 0.7% (at most 7.4%). The former's intensities of over 10 km/mol changed by a median of under 1% (at most 87%).", "On 10 structures, a cutoff of 800 eV with finer grids (or on a metal a finer k-mesh and semicore shells) moved the bands above 1200 cm⁻¹ by a median 0.4% (at most 0.9%), and moved or split the lower ones by a median 0.2% (at most 2.1%). The former's intensities of over 10 km/mol changed by a median 3% (at most 25%).", "Wavenumbers are unscaled, and are for this one structure at rest, with its periodic images moving in phase. Overtones, Fermi resonances, line widths, temperature, other conformers and sites, and coupling to groups that are held are all left out."], "on_this_surface": {"moving_atoms": "Ge₈H₈S₄", "modes_given": "25 of 60", "bands": [{"assignment": "S–H stretch of SH on Ge", "at": "S73", "modes": 1, "harmonic_per_cm": {"r²SCAN+rVV10": 2647, "rev-vdW-DF2": 2541, "PBEsol": 2578}, "with_anharmonicity_per_cm": 2539, "harmonic_with_D_per_cm": 1901, "normal_intensity_km_per_mol": {"r²SCAN+rVV10": 0.0, "rev-vdW-DF2": 0.0, "PBEsol": 0.0}, "in_plane_intensity_km_per_mol": {"PBEsol": 42}, "bond_Å": {"r²SCAN+rVV10": 1.344, "rev-vdW-DF2": 1.359, "PBEsol": 1.358}, "force_constant_eV_per_Å2": 25.1}, {"assignment": "S–H stretch of weakly hydrogen-bonded SH on Ge", "at": "S75 S81 S83", "modes": 3, "harmonic_per_cm": {"r²SCAN+rVV10": 2584, "rev-vdW-DF2": 2477, "PBEsol": 2457}, "range_per_cm": [2572, 2621], "with_anharmonicity_per_cm": 2466, "harmonic_with_D_per_cm": 1856, "normal_intensity_km_per_mol": {"r²SCAN+rVV10": 0.5, "rev-vdW-DF2": 0.3, "PBEsol": 0.4}, "in_plane_intensity_km_per_mol": {"PBEsol": 870}, "bond_Å": {"r²SCAN+rVV10": 1.348, "rev-vdW-DF2": 1.363, "PBEsol": 1.366}, "force_constant_eV_per_Å2": 24.2, "hydrogen_bond": "2.80 Å from H to S"}, {"assignment": "Ge–H stretch of GeH on three Ge", "at": "Ge51 Ge52 Ge53 Ge54", "modes": 4, "harmonic_per_cm": {"r²SCAN+rVV10": 2072, "rev-vdW-DF2": 1977, "PBEsol": 2010}, "range_per_cm": [2056, 2080], "with_anharmonicity_per_cm": 1991, "harmonic_with_D_per_cm": 1475, "normal_intensity_km_per_mol": {"r²SCAN+rVV10": 45, "rev-vdW-DF2": 40, "PBEsol": 34}, "in_plane_intensity_km_per_mol": {"PBEsol": 180}, "bond_Å": {"r²SCAN+rVV10": 1.539, "rev-vdW-DF2": 1.554, "PBEsol": 1.547}, "force_constant_eV_per_Å2": 15.3}, {"assignment": "bend of SH on Ge", "at": "S73 S75 S81 S83", "modes": 4, "harmonic_per_cm": {"r²SCAN+rVV10": 730, "rev-vdW-DF2": 703, "PBEsol": 705}, "range_per_cm": [697, 753], "harmonic_with_D_per_cm": 531, "normal_intensity_km_per_mol": {"r²SCAN+rVV10": 2.4, "rev-vdW-DF2": 1.7, "PBEsol": 1.2}, "in_plane_intensity_km_per_mol": {"PBEsol": 500}}, {"assignment": "bend of GeH on three Ge", "at": "Ge51 Ge52 Ge53 Ge54", "modes": 8, "harmonic_per_cm": {"r²SCAN+rVV10": 548, "rev-vdW-DF2": 511, "PBEsol": 521}, "range_per_cm": [534, 556], "harmonic_with_D_per_cm": 392, "normal_intensity_km_per_mol": {"r²SCAN+rVV10": 1.1, "rev-vdW-DF2": 1.1, "PBEsol": 0.8}, "in_plane_intensity_km_per_mol": {"PBEsol": 4300}}, {"assignment": "Ge–S stretch of SH on Ge", "at": "S73 S75 S81 S83", "modes": 4, "harmonic_per_cm": {"r²SCAN+rVV10": 382, "rev-vdW-DF2": 362, "PBEsol": 375}, "range_per_cm": [359, 383], "harmonic_with_D_per_cm": 373, "normal_intensity_km_per_mol": {"r²SCAN+rVV10": 21, "rev-vdW-DF2": 18, "PBEsol": 19}, "in_plane_intensity_km_per_mol": {"PBEsol": 83}, "bond_Å": {"r²SCAN+rVV10": 2.247, "rev-vdW-DF2": 2.268, "PBEsol": 2.249}, "force_constant_eV_per_Å2": 10.2}, {"assignment": "torsion of SH on Ge", "at": "S73 S83", "modes": 1, "harmonic_per_cm": {"r²SCAN+rVV10": 313, "rev-vdW-DF2": 318, "PBEsol": 350}, "harmonic_with_D_per_cm": 227, "normal_intensity_km_per_mol": {"r²SCAN+rVV10": 0.3, "rev-vdW-DF2": 0.0, "PBEsol": 0.9}, "in_plane_intensity_km_per_mol": {"PBEsol": 2.7}, "lower_modes": "Nearly all of the intensity with this assignment is in modes under 300 cm⁻¹, which aren't given, if all three directions of the field are summed."}], "agreement": "rev-vdW-DF2's wavenumbers lie a mean 3.8% below r²SCAN+rVV10's, and it agrees on the order of 4 of 4 pairs of bands 20 to 200 cm⁻¹ apart. PBEsol's wavenumbers lie a mean 1.3% below r²SCAN+rVV10's, and it agrees on the order of 4 of 4 pairs of bands 20 to 200 cm⁻¹ apart.", "positions_Å": "Ge49 6.21 5.11 14.00; Ge50 9.01 7.96 14.01; Ge51 5.12 0.53 14.07; Ge52 7.97 3.34 14.05; Ge53 10.79 6.19 14.07; Ge54 13.61 9.01 14.05; Ge55 11.83 10.79 14.02; Ge56 3.35 2.31 14.03; S73 5.78 5.57 16.17; H74 4.91 6.57 15.92; S75 8.40 8.73 16.03; H76 7.79 7.58 16.40; H77 5.49 0.17 15.52; H78 8.31 3.00 15.51; H79 11.14 5.83 15.52; H80 13.97 8.65 15.51; S81 11.26 11.52 16.06; H82 10.63 10.39 16.41; S83 2.64 2.96 16.06; H84 3.70 3.78 16.26"}, "run_times": ["r²SCAN+rVV10 relaxation in VASP, after a rough warm-up in PBEsol (84 atoms): 838 s on 32 vCPUs (AMD EPYC).", "r²SCAN+rVV10 force constants and dipole derivatives by finite differences in VASP, after a rough warm-up in PBEsol, 5 runs (84 atoms): 5,766 to 12,112 s each on 32 vCPUs (AMD EPYC).", "r²SCAN+rVV10 forces in two fields along the normal in VASP, after a rough warm-up in PBEsol (84 atoms): 1,094 s on 32 vCPUs (AMD EPYC).", "rev-vdW-DF2 relaxation in VASP, after a rough warm-up in PBEsol (84 atoms): 1,066 s on 16 vCPUs (AMD EPYC).", "rev-vdW-DF2 force constants and dipole derivatives by finite differences in VASP, after a rough warm-up in PBEsol, 3 runs (84 atoms): 6,966 to 12,873 s each on 16 vCPUs (AMD EPYC, Intel Xeon).", "rev-vdW-DF2 forces in two fields along the normal in VASP, after a rough warm-up in PBEsol (84 atoms): 800 s on 16 vCPUs (Intel Xeon).", "PBEsol relaxation in VASP, after a rough warm-up in PBEsol (84 atoms): 1,108 s on 16 vCPUs (AMD EPYC).", "PBEsol force constants and dipole derivatives by finite differences in VASP, after a rough warm-up in PBEsol, 3 runs (84 atoms): 4,289 to 6,076 s each on 16 vCPUs (AMD EPYC).", "PBEsol Born charges by perturbation theory in VASP, after a rough warm-up in PBEsol (84 atoms): 3,224 s on 16 vCPUs (Intel Xeon).", "PBEsol forces in two fields along the normal in VASP, after a rough warm-up in PBEsol (84 atoms): 696 s on 16 vCPUs (AMD EPYC)."]}